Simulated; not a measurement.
{"material": "amorphous Hf₅₇Al₄₃ oxide", "family": "amorphous high-κ oxides", "design": {"base": "Hf", "second": "Al", "second_percent": 43, "third": null, "third_percent": 0, "fourth": null, "fourth_percent": 0, "nitrogen": 0}, "nominal_atomic_percent": {"Al": 15.44, "Hf": 20.47, "O": 64.09}, "method": "The learned potential PET-MAD-S 1.6 cooled 6 melts of about 103 atoms (starting temperature 3800 to 4400 K) at 84 to 97 K/ps, with its pressure corrected to DFT's, to 45% of their starting temperature, and then to 300 K in a few ps. r²SCAN+rVV10 then relaxed each glass's atoms and volume at 0 K. Springs kept the hot anions from pairing. So fast a quench leaves more disorder than a real glass has, and the composition may really crystallise or unmix. VASP then calculated the cells in r²SCAN+rVV10 at one k-point, without spin. A cell counts as relaxed if no force is over 0.15 eV/Å. A learned potential proposes how the ions follow a strain or a field, and directions in which it slides are pinned. That can leave one cell's modulus a fifth too high. The moduli are Voigt's averages, an upper bound. Neighbours are counted within 1.32 times the cation's usual distance to its three nearest anions, and their means are over the cations. The mean bond length averages each kind of bond's median. The formation energy is from the elements' crystals and molecules, whose runs had their own cutoff and k-meshes, with no correction. The electrons' responses are plain r²SCAN's. The spectrum is of independent electrons on a finer mesh, with the empty bands raised by HSE06's shift. Tauc's line is fitted where α is 30,000 to 200,000 per cm, and no gap is given where it ends well below the cells' lowest transitions. The index is at 633 nm, from ε∞ in a finite field, with that spectrum's dispersion.", "check_against_measurements": {"summary": "Against measurements on dense films and bulk glasses of oxides and oxynitrides, this method's mean error, and its root-mean-square error in a change, were: density 1% low and 5% (45 cases); Young's modulus 18% low and 21% (29 cases); index 1% high and 3% (34 cases); dielectric constant κ 3% low and 37% (76 cases); Tauc gap 13% low and 23% (31 cases, and 1 with no value). Over amorphous materials of all sorts, they were 1% high and 2% for 50 bond lengths, and 1% high and 13% for 53 coordination numbers. No formation energy or thermal conductivity was compared.", "properties": {"density": {"bar": "met", "least_change_taken_as_resolved": "12%"}, "Young's modulus": {"bar": "missed, with an error in a change of 21% (23% among films), against a bar of 11% and 64% for predicting no change", "least_change_taken_as_resolved": "26%"}, "refractive index": {"bar": "missed, with an error in a change of 4.1% among films, against a bar of 3.5% and 19% for predicting no change", "least_change_taken_as_resolved": "7%"}, "dielectric constant κ": {"bar": "missed, with an error in a change of 37% (45% among films), against a bar of 15% and 90% for predicting no change", "least_change_taken_as_resolved": "57%"}, "Tauc gap": {"bar": "missed, with an error in a change of 23%, against a bar of 9% and 39% for predicting no change", "least_change_taken_as_resolved": "26%"}, "mean bond length": {"bar": "missed, with an error in a change of 2.7% among films, against a bar of 2% and 22% for predicting no change", "least_change_taken_as_resolved": "4%"}, "mean coordination number": {"bar": "missed, with an error in a change of 13% (15% among films), against a bar of 10% and 69% for predicting no change", "least_change_taken_as_resolved": "17%"}}}, "density_g_per_cm3": {"mean": 7.38, "standard_error": 0.041, "cells": 6}, "youngs_modulus_gpa": {"mean": 155.003, "standard_error": 6.291, "cells": 6}, "refractive_index": {"mean": 1.951, "standard_error": 0.006, "cells": 4}, "static_dielectric_constant": {"mean": 15.287, "standard_error": 0.718, "cells": 4}, "tauc_gap_ev": {"mean": 5.743, "standard_error": 0.02, "cells": 4}, "mean_coordination": {"mean": 5.748, "standard_error": 0.045, "cells": 6}, "mean_bond_length_angstrom": {"mean": 2.003, "standard_error": 0.001, "cells": 6}, "formation_energy_ev_per_atom": {"mean": -3.531, "standard_error": 0.005, "cells": 6}, "reuss_lower_bound_on_youngs_modulus_gpa": 127.266, "neighbours": {"Al": {"O": {"number": 4.719, "median_distance_angstrom": 1.816}}, "Hf": {"O": {"number": 6.532, "median_distance_angstrom": 2.106}}, "O": {"Al": {"number": 1.144, "median_distance_angstrom": 1.816}, "Hf": {"number": 2.078, "median_distance_angstrom": 2.106}}}, "spectrum": {"note": "Near and below the gap it includes the defect states that so fast a quench leaves.", "photon_energy_ev": [4.7, 5.2, 5.7, 6.2, 6.7, 7.2, 7.7, 8.2, 8.7], "epsilon_2": [0.0, 0.001, 0.028, 0.238, 0.875, 2.069, 3.195, 3.878, 4.135]}, "notes_on_the_results": {"remarks": ["HSE06's highest filled and lowest empty levels at Γ, which may be a defect's, lie 5.56, 5.64, 5.43, 5.30 eV apart in the cells. It puts the six levels on each side of the gap 1.14 eV further apart, on average, than r²SCAN does.", "Tauc's line is fitted to the cells' mean r²SCAN spectrum of independent electrons, raised by that much, where α is 30,000 to 200,000 cm⁻¹. α first reaches 10,000 cm⁻¹ at 5.90 eV and 100,000 cm⁻¹ at 6.65 eV.", "The cells' own indices are 1.959, 1.940, 1.942, 1.963, and those cells' mean density is 7.346 g/cm³."]}, "run_times": ["melt and quench on the learned potential PET-MAD-S 1.6 (with VASP's single points, to correct its pressure), 4 runs (103 atoms): 2,897 to 6,478 s each on 4 vCPUs (AMD EPYC, Intel Xeon).", "r²SCAN+rVV10 relaxation in VASP, 6 runs (103 atoms): 232 to 1,431 s each on 16 vCPUs (AMD EPYC, Intel Xeon).", "r²SCAN response to a field in VASP, 4 runs (103 atoms): 755 to 1,940 s each on 16 vCPUs (AMD EPYC, Intel Xeon).", "r²SCAN+rVV10 force constants in VASP, 4 runs (103 atoms): 427 to 759 s each on 16 vCPUs (AMD EPYC, Intel Xeon).", "r²SCAN+rVV10 elastic constants in VASP, 6 runs (103 atoms): 656 to 1,142 s each on 16 vCPUs (AMD EPYC, Intel Xeon).", "HSE06 levels in VASP, 4 runs (103 atoms): 126 to 243 s each on 16 vCPUs (AMD EPYC, Intel Xeon).", "r²SCAN optical spectrum in VASP, 4 runs (103 atoms): 424 to 950 s each on 16 vCPUs (AMD EPYC, Intel Xeon).", "melt and quench on the learned potential PET-MAD-S 1.6, 2 runs (103 atoms): 4,311 to 4,903 s each on 4 vCPUs (Intel Xeon)."]}